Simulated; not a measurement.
{"material": "Co(0001) on VN(110) (rock salt structure)", "family": "metal films on conducting carbides and nitrides", "design": {"metal": "Co(0001)", "substrate": "VN(110)"}, "interface": "Co(0001) on VN(110) (rock salt structure)", "metal_structure": "hcp", "model": "A clean film on a clean face, at 0 K. It is strained to a common cell with at least six of its atoms to a layer, and never to a smaller one or a multiple of that, even where the two lattices match, so it usually meets the face at many different sites. The work of adhesion is the work to part them, or twice the metal's surface energy if that is less. The contact angle follows from it by the Young–Dupré equation.", "method": "r²SCAN+rVV10 with PAW at 450 eV, in the DFT code. The learned potential PET-MAD searched for the face's reconstruction and the film's placing, and DFT relaxed the lowest that it found, with the ceramic's lower half held and the film's outer layers rigid. There is no dipole correction. Each material's crystal and surface energy, and an insulator's band edges, were calculated once beforehand, and aren't among this design's timed runs.", "check_against_measurements": {"summary": "The work of adhesion was compared with published wetting, mostly read at second hand (Samsonov 1980, Xiao 1996, Nicholas 1998, Frage 2002, and others). Nearly all is of liquid drops, whose works were divided by 0.78, the median ratio of the liquids' measured tensions to the calculated surface energies. Only six pairs on these crystals were scored, too few for a verdict. Changes between Ag, Cu, Co and Ni on TiN were 0.89 J/m² off, against 1.68 for predicting none. The one change of substrate was 2.7 J/m² off, against a single doubtful angle for Co on ZrN, so the least change is supported only for a change of metal. On TiN and TiC, Ag, Cu, Co and Sn came out 0.5 to 1.2 J/m² too high. Pairs that reacted in the laboratory or were disputed were left out, though some are allowed here, such as Co on TiC. The angle was not scored, and the height is unchecked. Those six are all on the rock salt structure. Two that were found later, Cu on Mo₂C and Ag on Ti₂SnC, were missed by 0.1 and 0.2 J/m². The second was calculated to wet fully, so its value is just twice silver's surface energy. The other structures are unchecked, as are films of Sb, Bi and compounds.", "properties": {"work of adhesion": {"bar": "missed, with an error in a change of 1.30 J/m² where at most 0.45 was allowed, on 4 independent changes where 8 were needed", "least_change_taken_as_resolved": "1.5 J/m²"}}}, "known_limit": "The work to part is the strained film's, while the metal's surface energy is the unstrained one. The contact angle, the cap on the work of adhesion and any interface energy therefore mix the two, and may be biased where the strain changes the film's area by over 5%, as it does in this cell. The size of that bias wasn't calculated.", "warnings": ["The pair was screened for reactions by a potential with no spin, which can miss this metal's."], "caution": "Some of these results are doubtful; see the notes after them.", "work_of_adhesion_J_per_m2": 3.34, "work_to_part_J_per_m2": 3.34, "work_to_part_before_sides_relax_J_per_m2": 3.86, "work_to_part_by_PET_MAD_J_per_m2": 3.86, "given_back_as_sides_relax_J_per_m2": {"film": 0.26, "ceramic": 0.27}, "contact_angle_degrees": 72, "metal_surface_energy_J_per_m2": 2.55, "ceramic_surface_energy_mean_of_both_faces_J_per_m2": 2.5, "first_layer_above_highest_ceramic_atom_angstrom": 1.79, "first_layer_to_nearest_ceramic_atom": {"Co–V": {"least_angstrom": 2.34, "mean_angstrom": 2.54, "film_atoms": 12, "film_atoms_near_the_least": 11, "near_means_within_angstrom": 0.35}, "Co–N": {"least_angstrom": 1.93, "mean_angstrom": 2.33, "film_atoms": 12, "film_atoms_near_the_least": 7, "near_means_within_angstrom": 0.35}}, "in_the_top_angstrom_of_a_cell_of_the_bare_face": "1 N and 1 V", "area_angstrom2": 59.2, "film_principal_strains": [-0.0215, -0.0412], "angle_as_laid_between_film_shortest_in_plane_bond_and_face_shortest_repeat_degrees": 25.2, "k_mesh": [4, 3, 1], "structure_relaxed_by_PET_MAD": {"cell_angstrom": [[-5.788, 4.093, 0.0], [-2.894, -8.185, 0.0], [0.0, 0.0, 26.108]], "elements": ["V", "V", "V", "V", "V", "N", "N", "N", "N", "N", "V", "V", "V", "V", "V", "N", "N", "N", "N", "N", "V", "V", "V", "V", "V", "N", "N", "N", "N", "N", "V", "V", "V", "V", "V", "N", "N", "N", "N", "N", "V", "V", "V", "V", "V", "N", "N", "N", "N", "N", "V", "V", "V", "V", "V", "N", "N", "N", "N", "N", "Co", "Co", "Co", "Co", "Co", "Co", "Co", "Co", "Co", "Co", "Co", "Co", "Co", "Co", "Co", "Co", "Co", "Co", "Co", "Co", "Co", "Co", "Co", "Co", "Co", "Co", "Co", "Co", "Co", "Co", "Co", "Co", "Co", "Co", "Co", "Co", "Co", "Co", "Co", "Co", "Co", "Co", "Co", "Co", "Co", "Co", "Co", "Co"], "positions_angstrom": [[-4.337, -2.046, 5.753], [-4.337, 2.047, 5.753], [-1.443, -2.046, 5.753], [-4.337, -6.138, 5.753], [-7.231, -2.046, 5.753], [-4.336, -4.092, 5.5], [-4.336, 0.001, 5.5], [-7.23, 0.001, 5.5], [-1.442, 0.001, 5.5], [-7.23, -4.092, 5.5], [-5.78, -4.096, 6.801], [-5.78, -0.004, 6.801], [-2.886, -4.096, 6.801], [-2.886, -0.004, 6.801], [-8.674, -4.096, 6.801], [-5.785, -2.05, 6.971], [-5.785, 2.043, 6.971], [-2.891, -2.05, 6.971], [-2.891, 2.043, 6.971], [-2.891, -6.142, 6.971], [-4.341, -2.046, 8.432], [-4.341, 2.046, 8.432], [-1.447, -2.046, 8.432], [-4.341, -6.139, 8.432], [-7.235, -2.046, 8.432], [-4.341, -4.093, 8.432], [-4.341, -0.0, 8.432], [-1.447, -4.093, 8.432], [-1.447, -0.0, 8.432], [-7.235, -4.093, 8.432], [-5.797, -3.935, 9.782], [-5.709, 0.154, 9.852], [-2.931, -3.912, 9.838], [-2.943, 0.201, 9.79], [0.036, 0.18, 9.853], [-5.777, -1.956, 9.912], [-5.83, 2.16, 9.905], [-2.868, -1.919, 9.896], [-2.892, 2.157, 9.914], [-2.899, -6.009, 9.858], [-4.177, -2.011, 11.463], [-4.467, 2.09, 11.437], [-1.487, -1.964, 11.418], [-4.228, -6.045, 11.434], [-7.343, -1.998, 11.402], [-4.343, -4.016, 11.332], [-4.334, 0.063, 11.343], [-1.434, -4.018, 11.29], [-1.449, 0.096, 11.292], [-7.218, -4.027, 11.323], [-5.786, -3.948, 12.687], [-5.816, 0.006, 12.687], [-2.852, -4.041, 12.641], [-2.87, 0.197, 12.631], [-0.015, 0.143, 12.639], [-5.766, -1.936, 12.67], [-5.679, 2.186, 12.903], [-3.058, -1.954, 13.064], [-2.911, 2.125, 12.684], [-2.881, -6.047, 12.974], [-5.286, 0.694, 14.777], [-7.201, 2.012, 13.944], [-7.463, -0.298, 14.758], [-7.768, -2.733, 14.564], [-7.969, -5.158, 14.601], [-9.188, 3.368, 14.66], [-9.435, 1.046, 14.642], [-9.606, -1.324, 14.571], [-9.938, -3.785, 14.747], [-11.408, 2.382, 14.55], [-11.6, -0.017, 14.83], [-11.774, -2.361, 14.542], [-5.898, 1.959, 16.638], [-7.804, 3.286, 16.634], [-8.043, 0.944, 16.623], [-8.289, -1.464, 16.637], [-8.52, -3.857, 16.63], [-9.697, 4.669, 16.634], [-9.999, 2.278, 16.649], [-10.192, -0.103, 16.648], [-10.456, -2.471, 16.621], [-6.096, -0.44, 16.668], [-6.377, -2.809, 16.639], [-12.413, -1.16, 16.649], [-5.32, 0.685, 18.605], [-7.249, 2.049, 18.605], [-7.49, -0.338, 18.605], [-7.731, -2.726, 18.605], [-7.972, -5.113, 18.605], [-9.178, 3.414, 18.605], [-9.42, 1.026, 18.605], [-9.661, -1.361, 18.605], [-9.902, -3.749, 18.605], [-11.349, 2.39, 18.605], [-11.59, 0.003, 18.605], [-11.831, -2.384, 18.605], [-5.882, 1.936, 20.608], [-7.812, 3.3, 20.608], [-8.053, 0.912, 20.608], [-8.294, -1.475, 20.608], [-8.535, -3.862, 20.608], [-9.741, 4.664, 20.608], [-9.982, 2.277, 20.608], [-10.223, -0.111, 20.608], [-10.464, -2.498, 20.608], [-6.124, -0.452, 20.608], [-6.365, -2.839, 20.608], [-12.394, -1.134, 20.608]]}, "structure_relaxed_by_DFT": {"cell_angstrom": [[-5.788, 4.093, 0.0], [-2.894, -8.185, 0.0], [0.0, 0.0, 26.108]], "elements": ["V", "V", "V", "V", "V", "N", "N", "N", "N", "N", "V", "V", "V", "V", "V", "N", "N", "N", "N", "N", "V", "V", "V", "V", "V", "N", "N", "N", "N", "N", "V", "V", "V", "V", "V", "N", "N", "N", "N", "N", "V", "V", "V", "V", "V", "N", "N", "N", "N", "N", "V", "V", "V", "V", "V", "N", "N", "N", "N", "N", "Co", "Co", "Co", "Co", "Co", "Co", "Co", "Co", "Co", "Co", "Co", "Co", "Co", "Co", "Co", "Co", "Co", "Co", "Co", "Co", "Co", "Co", "Co", "Co", "Co", "Co", "Co", "Co", "Co", "Co", "Co", "Co", "Co", "Co", "Co", "Co", "Co", "Co", "Co", "Co", "Co", "Co", "Co", "Co", "Co", "Co", "Co", "Co"], "positions_angstrom": [[-4.337, -2.046, 5.753], [-4.337, 2.047, 5.753], [-1.443, -2.046, 5.753], [-4.337, -6.138, 5.753], [-7.231, -2.046, 5.753], [-4.336, -4.092, 5.5], [-4.336, 0.001, 5.5], [-7.23, 0.001, 5.5], [-1.442, 0.001, 5.5], [-7.23, -4.092, 5.5], [-5.78, -4.096, 6.801], [-5.78, -0.004, 6.801], [-2.886, -4.096, 6.801], [-2.886, -0.004, 6.801], [-8.674, -4.096, 6.801], [-5.785, -2.05, 6.971], [-5.785, 2.043, 6.971], [-2.891, -2.05, 6.971], [-2.891, 2.043, 6.971], [-2.891, -6.142, 6.971], [-4.341, -2.046, 8.432], [-4.341, 2.046, 8.432], [-1.447, -2.046, 8.432], [-4.341, -6.139, 8.432], [-7.235, -2.046, 8.432], [-4.341, -4.093, 8.432], [-4.341, 0.0, 8.432], [-1.447, -4.093, 8.432], [-1.447, 0.0, 8.432], [-7.235, -4.093, 8.432], [-5.782, -4.112, 9.851], [-5.766, -0.003, 9.854], [-2.92, -4.078, 9.859], [-2.898, 0.03, 9.866], [-0.0, -0.011, 9.868], [-5.781, -2.057, 9.911], [-5.804, 2.042, 9.904], [-2.859, -2.034, 9.896], [-2.9, 2.05, 9.918], [-2.904, -6.136, 9.876], [-4.247, -2.064, 11.418], [-4.407, 2.056, 11.439], [-1.433, -2.079, 11.473], [-4.285, -6.097, 11.458], [-7.298, -2.063, 11.439], [-4.334, -4.082, 11.357], [-4.34, -0.01, 11.358], [-1.45, -4.119, 11.326], [-1.444, 0.002, 11.35], [-7.239, -4.086, 11.342], [-5.791, -4.044, 12.692], [-5.812, -0.084, 12.653], [-2.866, -4.104, 12.672], [-2.88, 0.046, 12.658], [-0.003, 0.036, 12.659], [-5.768, -2.033, 12.755], [-5.757, 2.063, 12.937], [-2.946, -2.054, 12.971], [-2.904, 2.019, 12.766], [-2.885, -6.15, 12.97], [-5.259, 0.6, 14.909], [-7.223, 1.946, 14.27], [-7.421, -0.392, 14.904], [-7.75, -2.833, 14.684], [-7.958, -5.232, 14.735], [-9.17, 3.277, 14.876], [-9.418, 0.961, 14.809], [-9.609, -1.416, 14.677], [-9.923, -3.863, 14.916], [-11.392, 2.268, 14.663], [-11.579, -0.108, 15.025], [-11.772, -2.446, 14.662], [-5.892, 1.89, 16.784], [-7.787, 3.222, 16.825], [-8.026, 0.883, 16.775], [-8.283, -1.544, 16.778], [-8.485, -3.916, 16.781], [-9.693, 4.608, 16.825], [-9.995, 2.208, 16.828], [-10.168, -0.172, 16.855], [-10.45, -2.535, 16.792], [-6.088, -0.514, 16.841], [-6.35, -2.876, 16.835], [-12.4, -1.232, 16.857], [-5.306, 0.607, 18.901], [-7.235, 1.971, 18.901], [-7.476, -0.416, 18.901], [-7.717, -2.804, 18.901], [-7.958, -5.191, 18.901], [-9.164, 3.336, 18.901], [-9.406, 0.948, 18.901], [-9.647, -1.439, 18.901], [-9.888, -3.827, 18.901], [-11.335, 2.312, 18.901], [-11.576, -0.075, 18.901], [-11.817, -2.462, 18.901], [-5.868, 1.858, 20.904], [-7.798, 3.222, 20.904], [-8.039, 0.834, 20.904], [-8.28, -1.553, 20.904], [-8.521, -3.94, 20.904], [-9.727, 4.586, 20.904], [-9.968, 2.199, 20.904], [-10.209, -0.189, 20.904], [-10.45, -2.576, 20.904], [-6.11, -0.53, 20.904], [-6.351, -2.917, 20.904], [-12.38, -1.212, 20.904]]}, "notes_on_the_results": {"warnings": ["Some of the ceramic's atoms have moments in the joined cell, so its bare slab was relaxed with spin too, from those moments. That lowered it by 0.44 J/m², with moments that ended at up to 1.05 μB. The work to part allows for this, though only roughly, since the two cells' moments needn't be arranged alike. The ceramic's surface energy doesn't."]}, "run_times": ["search of a film's placings with PET-MAD (108 atoms): 68 s on 16 vCPUs (Intel Xeon).", "r²SCAN+rVV10 relaxation of a slab (108 atoms): 1,206 s on 60 vCPUs (AMD EPYC).", "r²SCAN+rVV10 relaxation of a slab, 5 runs (48 to 60 atoms): 50 to 1,376 s each on 16 vCPUs (AMD EPYC, Intel Xeon).", "r²SCAN+rVV10 relaxation of a slab, 5 runs (60 atoms): 478 to 5,201 s each on 16 vCPUs (AMD EPYC, Intel Xeon)."]}